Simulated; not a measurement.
{"material": "amorphous SiO₂/largely crystalline HfO₂ with an oxide layer of 50% Hg and 50% Sc", "family": "dipole layers between amorphous silica and largely crystalline hafnia", "design": {"dopant": "Sc", "codopant": "Hg", "share": 50}, "added_cations_1e14_per_cm2": {"Hg": 3.63, "Sc": 3.63}, "method": "Learned potentials made this structure. NEP89 quenched the two films, and PET-MAD relaxed them, and then, with every mass set to 25 u, melted the middle of the stack at 5000 K, held it at 3200 K for 4.5 ps, cooled it to 1400 K in 9 ps and then to 100 K, and relaxed it. r²SCAN at 500 eV (PAW, Γ point, dipole correction) then relaxed it for up to 12 steps, towards 0.12 eV/Å. Atoms tagged 0 stayed where the potentials put them, and those tagged 2 moved as one body. The undoped stacks' and crystalline oxides' values were calculated beforehand in the DFT code, with the same PAW files. A threshold shift is the vacuum step of a blank, which is the same stack with a layer of HfO₂, less this stack's.", "check_against_measurements": "This method missed its check: for six elements, differences between mean shifts were 0.32 V off, where 0.25 was allowed and predicting no change gives 0.44. That supports a large change's direction, and not its size. The other quantities are unchecked. No measured shift was compared for Hg. Measured with Sc alone, in other stacks: −0.05 V for a whole film of its oxide, with fixed charge taken out (Adachi et al., ECS Transactions 11(4), 157, 2007).", "limits": "There is no silicon channel, gate metal or fixed charge, and the layer was put at the interface by hand. The potentials have no explicit long-range electrostatics. PET-MAD's energies favour large dipoles more than r²SCAN's do, so it probably exaggerates differences between layers. The slab's free faces can set its gap. The melt's height is fixed by an assumed volume for each oxide, which the added thickness mostly repeats.", "note": "This is one small glass. Its step scatters from glass to glass by 0.6 to 1.2 V, depending on the layer, so only the mean of many is a prediction. A state's shares are as the DFT code divides it among the atoms, and another division would give other shares.", "zero_of_the_shifts": "The blank only adds HfO₂ to HfO₂, which should shift nothing, yet its vacuum step lies 0.26 ± 0.05 V from that of the stack with no layer, for an unknown cause. So the zero of these shifts is unsure by about that much, and those from the blank were mostly more negative than the measured ones.", "left_out_of_the_mean_because": "the gap was under 0.2 eV", "r2SCAN": {"vacuum_step_hafnia_less_silica_eV": -1.699, "slab_gap_eV": 0.029, "highest_filled_state_shares": {"O": 0.96, "Si": 0.01, "Hf": 0.03, "Hg": 0.01, "Sc": 0.0}, "lowest_empty_state_shares": {"O": 0.91, "Si": 0.01, "Hf": 0.01, "Hg": 0.05, "Sc": 0.01}, "threshold_shift_V": 0.673, "largest_force_left_eV_per_angstrom": 0.063, "dopants": {"Hg": {"effective_coordination_number": 1.92, "oxygen_bond_angstrom": 2.13, "share_of_its_oxygens_on_Si": 0.38, "share_of_its_oxygens_on_Hf": 0.62}, "Sc": {"effective_coordination_number": 4.4, "oxygen_bond_angstrom": 2.047, "share_of_its_oxygens_on_Si": 0.53, "share_of_its_oxygens_on_Hf": 0.53}}, "Si_O_Si_bridges": 40, "oxygens_on_one_Si": 16, "O_O_bonds": 0}, "structure_from_the_learned_potentials": {"cell_angstrom": [10.5, 10.5, 29.0], "elements": "O Si O Si O O O O O O Si O Si O O O O Si O Si O O O Si O O Si O O O O Si Si Si O O Si O Si O O O O O O O Si Si Si O Si O Si Si O Si O O O O Si O Si Si O O O O O O Si O O Hf O O O O O O O Hf O O Hf O O Hf Hf Hf Hf O O O O O Hf O O O O O Hf O Hf Hf Hf O Hf O Hf Hf O O O Hf O Hf Hf O O O O Hf O O O O O O Hf O O Hf O O Hf O O Hf Hf O O O Hg O O O Sc Hg Hg O O O O Sc O O Sc Hg O Sc", "tags": "100011000101101101011011100110011111000111001110001001111000010000000100112112122211122211122211212112212121122112112112212212222112221121122211111111111111111111", "positions_angstrom": [[1.781, 3.014, 10.527], [8.499, 0.38, 6.522], [6.005, 5.307, 8.115], [9.253, 5.872, 7.057], [3.004, 3.387, 12.911], [6.928, 3.743, 10.013], [2.183, 1.842, 8.303], [8.112, 10.235, 7.966], [0.698, 2.908, 6.383], [5.726, 9.262, 9.593], [9.8, 2.844, 7.23], [7.939, 7.963, 10.388], [1.024, 1.96, 9.499], [5.594, 0.103, 7.496], [2.834, 5.442, 11.354], [8.371, 1.755, 12.568], [1.512, 9.627, 7.972], [0.316, 9.748, 11.109], [10.091, 1.973, 8.566], [9.339, 7.37, 9.871], [4.424, 4.24, 9.881], [7.318, 10.379, 5.51], [6.954, 0.98, 9.774], [4.415, 5.482, 10.939], [9.513, 9.914, 12.074], [7.854, 5.862, 6.225], [1.434, 7.113, 6.208], [10.437, 6.956, 14.779], [3.03, 8.622, 9.834], [1.994, 0.681, 5.943], [9.397, 4.352, 7.596], [2.958, 9.036, 12.831], [1.463, 7.391, 15.087], [2.05, 4.071, 11.745], [0.644, 4.511, 12.41], [4.283, 8.653, 11.941], [5.011, 2.874, 6.308], [5.503, 6.865, 6.007], [4.252, 7.87, 6.015], [10.494, 8.543, 10.062], [3.553, 10.368, 13.597], [0.693, 0.644, 10.384], [9.069, 6.907, 8.321], [4.816, 9.271, 5.299], [1.613, 9.439, 12.03], [4.851, 6.834, 10.164], [4.267, 3.391, 13.94], [2.5, 8.381, 8.364], [2.096, 2.129, 6.699], [8.59, 2.023, 6.5], [4.585, 8.411, 10.334], [5.71, 4.23, 5.726], [5.738, 3.947, 8.991], [9.763, 4.695, 11.532], [8.46, 4.721, 12.508], [8.41, 0.218, 13.003], [2.322, 6.234, 15.895], [1.685, 7.072, 7.828], [0.053, 6.23, 6.09], [9.991, 10.393, 6.216], [1.025, 9.971, 6.442], [5.404, 5.37, 12.201], [6.66, 10.376, 8.678], [6.28, 5.552, 6.514], [3.852, 8.416, 7.482], [5.303, 1.534, 5.426], [3.381, 3.003, 6.273], [5.571, 2.79, 7.852], [1.128, 8.597, 5.613], [9.871, 6.12, 10.755], [5.718, 0.02, 5.873], [2.946, 6.941, 5.522], [9.449, 3.283, 18.756], [4.923, 9.114, 18.231], [6.403, 9.155, 21.881], [1.412, 8.544, 16.274], [2.968, 8.977, 18.932], [6.401, 3.908, 21.882], [8.186, 0.697, 20.027], [8.154, 3.582, 23.693], [8.153, 8.834, 23.694], [4.651, 5.023, 22.176], [6.136, 0.662, 15.552], [1.669, 2.267, 19.026], [7.901, 3.843, 17.19], [9.902, 9.156, 21.877], [1.16, 1.14, 23.641], [8.152, 10.271, 22.168], [3.028, 3.89, 19.25], [10.049, 1.432, 19.465], [6.819, 4.814, 13.537], [9.905, 1.182, 21.686], [4.654, 1.14, 23.64], [2.9, 3.91, 21.883], [6.487, 2.636, 18.052], [6.476, 10.462, 18.0], [4.654, 10.27, 22.168], [4.818, 10.341, 20.046], [1.15, 3.58, 23.701], [8.206, 8.524, 16.495], [2.438, 7.9, 13.865], [6.402, 6.433, 21.691], [2.902, 7.686, 23.272], [8.08, 5.3, 20.012], [2.902, 2.433, 23.268], [2.885, 0.669, 19.44], [9.903, 2.436, 23.269], [7.669, 4.636, 15.375], [7.916, 0.035, 16.38], [1.148, 8.833, 23.695], [1.152, 5.021, 22.175], [9.95, 5.3, 19.237], [3.788, 3.643, 17.303], [2.905, 1.186, 21.68], [8.819, 10.489, 14.568], [2.237, 7.524, 17.817], [4.648, 3.58, 23.696], [6.245, 5.996, 19.486], [4.216, 5.524, 16.623], [9.906, 3.905, 21.882], [8.145, 1.143, 23.638], [0.407, 7.095, 18.741], [1.158, 6.393, 23.644], [1.151, 10.272, 22.167], [6.049, 7.874, 19.241], [2.907, 6.436, 21.688], [2.901, 9.161, 21.886], [9.902, 6.432, 21.691], [8.154, 6.392, 23.646], [4.288, 7.625, 17.026], [6.278, 1.28, 19.563], [6.401, 1.183, 21.682], [4.654, 8.83, 23.694], [6.403, 7.684, 23.273], [1.197, 4.73, 20.026], [9.594, 0.326, 17.781], [9.903, 7.688, 23.27], [2.995, 5.743, 18.321], [0.999, 0.03, 20.04], [6.4, 2.435, 23.266], [8.154, 5.022, 22.173], [4.653, 6.39, 23.65], [3.773, 0.45, 17.58], [4.298, 2.267, 19.592], [1.94, 1.091, 14.364], [8.466, 2.16, 16.271], [4.683, 4.946, 20.099], [3.993, 2.162, 14.968], [8.074, 2.323, 10.643], [9.981, 8.845, 18.207], [7.465, 7.663, 12.303], [7.206, 6.78, 14.111], [5.692, 2.881, 13.289], [6.117, 5.352, 17.571], [6.879, 10.14, 12.88], [5.48, 0.764, 13.732], [9.127, 5.525, 17.387], [4.685, 4.741, 14.762], [4.829, 1.895, 16.825], [10.25, 1.972, 15.196], [9.695, 3.459, 10.541], [8.654, 6.738, 15.63]]}, "structure_after_r2SCAN": {"cell_angstrom": [10.5, 10.5, 29.0], "elements": "O Si O Si O O O O O O Si O Si O O O O Si O Si O O O Si O O Si O O O O Si Si Si O O Si O Si O O O O O O O Si Si Si O Si O Si Si O Si O O O O Si O Si Si O O O O O O Si O O Hf O O O O O O O Hf O O Hf O O Hf Hf Hf Hf O O O O O Hf O O O O O Hf O Hf Hf Hf O Hf O Hf Hf O O O Hf O Hf Hf O O O O Hf O O O O O O Hf O O Hf O O Hf O O Hf Hf O O O Hg O O O Sc Hg Hg O O O O Sc O O Sc Hg O Sc", "tags": "100011000101101101011011100110011111000111001110001001111000010000000100112112122211122211122211212112212121122112112112212212222112221121122211111111111111111111", "positions_angstrom": [[1.694, 3.023, 10.491], [8.499, 0.38, 6.522], [6.005, 5.307, 8.115], [9.253, 5.872, 7.057], [2.963, 3.338, 12.834], [6.922, 3.744, 10.044], [2.183, 1.842, 8.303], [8.112, 10.235, 7.966], [0.698, 2.908, 6.383], [5.737, 9.261, 9.598], [9.8, 2.844, 7.23], [7.962, 8.017, 10.398], [1.032, 1.921, 9.468], [5.594, 0.103, 7.496], [2.778, 5.426, 11.298], [8.43, 1.716, 12.52], [1.512, 9.627, 7.972], [0.353, 9.724, 11.094], [10.091, 1.973, 8.566], [9.346, 7.401, 9.854], [4.428, 4.209, 9.891], [7.318, 10.379, 5.51], [6.96, 0.997, 9.764], [4.366, 5.483, 10.915], [9.552, 9.878, 12.055], [7.854, 5.862, 6.225], [1.434, 7.113, 6.208], [10.376, 6.766, 14.655], [3.034, 8.63, 9.832], [1.994, 0.681, 5.943], [9.397, 4.352, 7.596], [2.955, 8.913, 12.815], [1.408, 7.19, 14.95], [2.002, 4.055, 11.709], [0.6, 4.492, 12.397], [4.304, 8.603, 11.927], [5.011, 2.874, 6.308], [5.503, 6.865, 6.007], [4.252, 7.87, 6.015], [10.521, 8.542, 10.027], [3.546, 10.163, 13.702], [0.694, 0.631, 10.375], [9.069, 6.907, 8.321], [4.816, 9.271, 5.299], [1.649, 9.424, 12.013], [4.822, 6.812, 10.116], [4.239, 3.283, 13.828], [2.5, 8.381, 8.364], [2.096, 2.129, 6.699], [8.59, 2.023, 6.5], [4.585, 8.395, 10.31], [5.71, 4.23, 5.726], [5.738, 3.947, 8.991], [9.726, 4.758, 11.547], [8.417, 4.709, 12.493], [8.434, 0.168, 12.954], [2.249, 6.033, 15.764], [1.685, 7.072, 7.828], [0.053, 6.23, 6.09], [9.991, 10.393, 6.216], [1.025, 9.971, 6.442], [5.342, 5.359, 12.178], [6.66, 10.376, 8.678], [6.28, 5.552, 6.514], [3.852, 8.416, 7.482], [5.303, 1.534, 5.426], [3.381, 3.003, 6.273], [5.571, 2.79, 7.852], [1.128, 8.597, 5.613], [9.853, 6.176, 10.79], [5.718, 0.02, 5.873], [2.946, 6.941, 5.522], [9.368, 3.16, 18.664], [4.817, 8.935, 18.096], [6.291, 8.934, 21.75], [1.345, 8.347, 16.133], [2.859, 8.801, 18.784], [6.289, 3.688, 21.751], [8.089, 0.5, 19.893], [8.042, 3.361, 23.562], [8.041, 8.613, 23.563], [4.539, 4.802, 22.045], [6.12, 0.593, 15.443], [1.546, 2.082, 18.927], [7.806, 3.741, 17.156], [9.79, 8.936, 21.746], [1.048, 0.919, 23.51], [8.04, 10.05, 22.036], [2.923, 3.711, 19.132], [9.962, 1.306, 19.372], [6.744, 4.744, 13.492], [9.793, 0.961, 21.555], [4.542, 0.919, 23.509], [2.788, 3.689, 21.752], [6.416, 2.463, 17.975], [6.372, 10.286, 17.857], [4.542, 10.049, 22.037], [4.707, 10.144, 19.91], [1.038, 3.359, 23.57], [8.232, 8.42, 16.433], [2.388, 7.7, 13.734], [6.29, 6.212, 21.56], [2.79, 7.465, 23.141], [7.948, 5.094, 19.886], [2.79, 2.212, 23.137], [2.781, 0.473, 19.292], [9.791, 2.215, 23.138], [7.627, 4.499, 15.307], [7.861, -0.044, 16.306], [1.036, 8.612, 23.564], [1.04, 4.8, 22.044], [9.846, 5.182, 19.176], [3.699, 3.459, 17.198], [2.793, 0.966, 21.549], [8.795, 10.398, 14.516], [2.139, 7.331, 17.696], [4.536, 3.359, 23.565], [6.126, 5.834, 19.395], [4.142, 5.343, 16.535], [9.794, 3.684, 21.75], [8.033, 0.922, 23.507], [0.318, 6.973, 18.657], [1.046, 6.172, 23.513], [1.039, 10.052, 22.036], [5.943, 7.706, 19.117], [2.795, 6.215, 21.557], [2.789, 8.94, 21.755], [9.79, 6.211, 21.56], [8.042, 6.171, 23.515], [4.204, 7.43, 16.913], [6.177, 1.081, 19.443], [6.289, 0.962, 21.551], [4.542, 8.609, 23.563], [6.291, 7.463, 23.142], [1.095, 4.567, 19.913], [9.52, 0.218, 17.675], [9.791, 7.468, 23.139], [2.887, 5.556, 18.204], [0.876, -0.175, 19.896], [6.288, 2.214, 23.135], [8.042, 4.801, 22.042], [4.541, 6.169, 23.519], [3.681, 0.285, 17.436], [4.189, 2.068, 19.46], [1.925, 0.846, 14.506], [8.419, 2.056, 16.232], [4.572, 4.754, 19.974], [3.994, 2.037, 14.833], [8.11, 2.306, 10.624], [9.912, 8.732, 18.117], [7.447, 7.589, 12.276], [7.141, 6.709, 14.083], [5.66, 2.792, 13.148], [6.041, 5.164, 17.474], [6.904, 10.123, 12.773], [5.421, 0.668, 13.648], [9.029, 5.438, 17.33], [4.679, 4.603, 14.685], [4.763, 1.747, 16.735], [10.284, 1.91, 15.267], [9.635, 3.565, 10.485], [8.615, 6.589, 15.567]]}, "run_times": ["melt and quench of 2 cells with the learned potential PET-MAD, 64 runs (162 atoms): 2,800 to 8,957 s each on 4 vCPUs (AMD EPYC, Intel Xeon).", "r²SCAN relaxation, 122 runs (162 atoms): 133 to 1,452 s each on 16 vCPUs (AMD EPYC, Intel Xeon).", "HSE06 single point, 2 runs (162 atoms): 422 to 810 s each on 16 vCPUs (AMD EPYC, Intel Xeon)."]}